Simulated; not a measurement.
{"formula": "Y5S4", "space_group": "R-3m", "property": "Bader charges", "method": {"name": "r²SCAN, with Bader's analysis of the density", "program": "our DFT code", "known_error": "In our tests on over 100 crystals, our DFT code's and VASP's mean charges of an element differed by 0.01 e in the median, and by about 0.3 e at most, in perchlorates, where our DFT code's match a calculation with all the electrons."}, "notes": ["Sites are numbered by element in the order of the structure's list, and are given only where an element's atoms differ by 0.05 e or more.", "A Bader charge is not an oxidation state: in a salt it's usually smaller, and in an alloy it also counts how the atoms share the space.", "Our own script averages the atoms' charges, and gives any maximum of the density on a bond between two like atoms of a non-metal or metalloid to those atoms.", "Electrons between the atoms, as in an electride, count as an atom's unless the density has a maximum there."], "caution": "The crystal's structure or ground state is in some doubt; see the notes after the results.", "values": {"mean_charges_e": {"Y": 1.39, "S": -1.74}, "charges_of_unlike_sites_e": {"Y1": 1.73, "Y2": 0.87, "Y3": 1.74, "S1": -1.77, "S2": -1.7}, "mean_basin_volumes_Å3": {"Y": 19.5, "S": 27.0}}, "structure": {"cell": {"a": 3.855, "c": 47.854}, "sites": [["Y", "3a", 0, 0, 0], ["Y", "6c", 0, 0, 0.1971], ["Y", "6c", 0, 0, 0.4019], ["S", "6c", 0, 0, 0.1018], ["S", "6c", 0, 0, 0.2993]], "relaxed_in": "r²SCAN", "starting_structure": "a calculated one, made by putting other elements into a structure from the Materials Project or the Crystallography Open Database and relaxing it with the learned potential PET-OMat"}, "ground_state": {"method": "r²SCAN", "program": "our DFT code", "energy_above_hull_meV_per_atom": 24, "magnetic_order": "ferromagnetic", "kind_of_order_is_decided_in_this_method": false}, "notes_on_the_results": {"notes": ["The remaining notes are on the crystal's structure and ground state.", "The magnetic order is undecided, since a rougher run with opposed spins, which are slight within the atomic spheres, ended near or below parallel spins and wasn't followed up. DFT often gives a metal weak moments that the real one lacks, so this one's may not be real."]}, "run_times": {"this_property": ["Our DFT code, r²SCAN single point with Bader charges, 2 runs (9 atoms, 578 k-points, spin-polarised): 27 to 34 s each on 16 vCPUs (AMD EPYC)."]}}